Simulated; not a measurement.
{"formula": "MgRuSn4", "space_group": "I4/mcm", "property": "surface energy and work function", "of": {"face": "(1 0 1)", "termination": "half a plane of Mg, with Sn at 0.09 Å beneath it as cut"}, "method": {"name": "r²SCAN on a slab", "program": "dft", "known_error": "In our r²SCAN tests, work functions were 0.2 eV too low on average and up to 0.7 (37 faces of 16 crystals), and five elements' mean surface energies within 21% of measurement; compounds' are untested."}, "notes": ["The surface stress is rough: in our test on one face of a metal, it went from 0.8 to 1.9 N/m with the mesh and the thickness.", "The cut leaves half of one plane on each side, and a face that ends in a whole plane can have very different values.", "The cut breaks 17.9 Sn–Sn (2.96 to 3.26 Å), 9.0 Mg–Sn (3.01 Å), 9.0 Ru–Sn (2.85 Å) and 2.2 Mg–Ru (2.83 Å) bonds per nm², for the two new faces together.", "The slab is bare and stoichiometric. A learned potential (PET-OMat) chose its cut and starting positions, from which r²SCAN relaxed it. A reconstruction may have been missed, and no other thickness was tried.", "The values leave out spin–orbit coupling."], "caution": "Some of these results are doubtful; see the notes after them.", "structure": {"cell": {"a": 6.779, "c": 11.301}, "sites": [["Mg", "4c", 0, 0, 0], ["Ru", "4a", 0, 0, 0.25], ["Sn", "16l", 0.1546, 0.6546, 0.1398]], "relaxed_in": "r²SCAN", "starting_structure": "a measured one from the Crystallography Open Database", "slab": {"atoms": 48, "thickness_A": 11.6, "surface_cell": {"a": 7.41, "b": 12.12, "gamma": 95.7}}}, "values": {"surface_energy_J_per_m2": 0.87, "work_function_eV": 4.0, "tensile_surface_stress_averaged_over_directions_N_per_m": 1.1, "outer_atoms_move_out_from_slab_middle_A": {"Mg": -0.19}}, "ground_state": {"method": "r²SCAN", "program": "dft", "energy_above_hull_meV_per_atom": 0, "magnetic_order": "none"}, "notes_on_the_results": {"notes": ["Relaxing moves Sn atoms by up to 2.3 Å, so the values are of a face that has rearranged, and may no longer end as it was cut.", "Another cut of this face gives 0.98 J/m², as the mean of its two sides."]}, "run_times": {"this_property": ["The learned potential PET-OMat, first guess at the structure, which DFT may not use (12 atoms): 8 s on 4 vCPUs (Intel Xeon).", "The learned potential PET-OMat, screening and relaxations of candidate slabs, 3 runs (at most 112 atoms): from 47 s (1 face) to 3.9 min (13 faces) on 16 vCPUs (AMD EPYC), summing to 5.7 min.", "r²SCAN relaxation in a fixed cell, 4 runs (cell with vacuum): from 38 s (24 atoms, 36 k-points, 6 steps) to 2.1 min (24 atoms, 30 k-points, 10 steps) on 16 vCPUs (AMD EPYC), summing to 5.0 min.", "r²SCAN single point, 8 runs: from 24 s (24 atoms, 64 k-points, cell with vacuum) to 1.9 min (24 atoms, 480 k-points) on 16 vCPUs (AMD EPYC), summing to 8.0 min.", "Together these used 5.0 vCPU-hours.", "These runs were for 4 cuts of its faces together."]}}